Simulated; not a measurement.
{"material": "amorphous Si₇₅Sr₂₅ oxynitride with 67% N", "nominal_atomic_percent": {"N": 38.01, "O": 18.72, "Si": 32.46, "Sr": 10.82}, "how_its_cells_were_made": "The learned potential PET-MAD-S 1.6 cooled 6 melts of about 100 atoms (starting temperature 3800 to 4300 K) at 84 to 95 K/ps, with its pressure corrected to DFT's, to 45% of their starting temperature, and then to 300 K in a few ps. VASP, in r²SCAN+rVV10 without spin, then relaxed each glass's atoms and volume at 0 K. Springs kept the hot anions from pairing. So fast a quench leaves more disorder than a real glass has, and the composition may really crystallise or unmix.", "cell": "Number 2 of 6. One cell's values scatter about the glass's.", "atoms_in_the_cell": {"N": 38, "O": 19, "Si": 33, "Sr": 10}, "structure": {"method": "A learned potential's quench, last relaxed in r²SCAN+rVV10 by our DFT code.", "cubic_cell_side_angstrom": 10.95, "positions_angstrom": {"N": [[0.1, 4.45, 9.37], [6.86, 10.92, 3.98], [10.5, 1.67, 9.27], [2.45, 8.04, 5.26], [9.32, 9.59, 3.03], [4.74, 4.36, 3.03], [7.32, 4.56, 1.92], [5.98, 4.15, 7.25], [5.48, 5.93, 9.32], [2.77, 1.08, 2.19], [5.07, 1.66, 8.52], [1.38, 3.54, 1.11], [7.99, 1.63, 8.08], [4.34, 9.96, 0.15], [4.21, 5.77, 5.31], [9.77, 4.9, 0.75], [2.14, 3.71, 4.48], [6.48, 2.36, 3.54], [5.53, 0.6, 1.54], [1.96, 5.78, 6.97], [3.79, 5.2, 0.64], [9.86, 7.53, 7.41], [2.75, 5.83, 2.88], [3.12, 4.47, 9.18], [3.5, 3.08, 6.71], [5.52, 8.7, 9.01], [1.72, 1.05, 5.27], [6.81, 4.93, 4.72], [8.43, 9.62, 5.85], [9.11, 5.14, 6.27], [1.14, 10.15, 3.7], [1.05, 6.06, 0.56], [8.07, 5.61, 8.87], [9.35, 6.89, 2.09], [9.84, 0.7, 4.29], [1.16, 3.15, 7.22], [9.41, 10.13, 8.38], [0.06, 0.78, 1.53]], "O": [[3.41, 7.32, 10.1], [8.32, 7.2, 4.39], [9.31, 4.79, 3.72], [7.13, 9.37, 0.6], [2.65, 9.45, 8.98], [2.19, 1.45, 10.64], [5.37, 7.04, 2.13], [10.11, 7.78, 10.63], [4.15, 0.76, 4.54], [8.19, 1.09, 1.63], [3.65, 9.9, 2.97], [5.93, 1.71, 6.08], [10.29, 1.17, 6.72], [3.98, 7.45, 7.38], [6.66, 3.36, 9.78], [0.19, 9.7, 6.07], [6.28, 6.77, 6.79], [10.89, 7.74, 4.21], [6.8, 0.55, 10.15]], "Si": [[6.38, 4.06, 3.23], [6.64, 4.75, 8.77], [3.05, 6.79, 6.22], [9.51, 0.84, 8.17], [6.03, 10.46, 0.26], [8.51, 10.42, 4.4], [0.12, 0.42, 5.48], [5.39, 7.26, 8.16], [8.85, 5.18, 2.15], [5.75, 5.37, 6.01], [2.13, 2.65, 5.76], [0.18, 3.04, 8.58], [10.64, 10.87, 2.92], [3.87, 5.73, 9.97], [3.94, 10.83, 1.64], [6.65, 1.8, 9.07], [6.89, 1.02, 2.5], [2.64, 0.28, 3.78], [9.44, 7.93, 3.41], [2.18, 5.11, 1.43], [0.35, 4.49, 0.06], [1.08, 8.81, 4.77], [9.58, 9.14, 7.02], [3.4, 4.72, 4.08], [1.48, 1.65, 1.14], [4.39, 5.8, 2.11], [9.0, 6.14, 7.62], [5.04, 2.67, 7.17], [5.7, 1.19, 4.56], [2.49, 4.32, 7.65], [8.37, 5.62, 4.86], [3.95, 8.89, 9.76], [10.38, 6.63, 0.74]], "Sr": [[0.46, 5.45, 5.06], [2.44, 0.73, 8.45], [8.78, 2.75, 0.08], [8.36, 2.68, 5.77], [9.4, 10.14, 0.06], [6.74, 10.3, 7.55], [7.08, 7.07, 0.17], [4.19, 2.76, 0.05], [5.04, 8.33, 4.09], [1.06, 7.38, 8.95]]}}, "density": {"method": "The volume that VASP's r²SCAN+rVV10 gave after the learned potential's quench.", "known_error": "It was 4% from the measured density (root mean square) in 45 oxide glasses and dense films.", "g_per_cm3": 3.34}, "thermal_conductivity": {"method": "Calculated by the harmonic theory of Allen and Feldman, in r²SCAN+rVV10 without spin, by our plane-wave PAW DFT code. That relaxed the cell's atoms again at its volume, to 0.003 eV/Å, and found its force constants by perturbation theory, at 500 eV and Γ. They were interpolated to 4×4×4 wavevectors, with the long-ranged forces of the Born charges. A mode's diffusivity sums its couplings to the others by the heat flux, and we gave that sum's delta function a Gaussian's standard deviation of 1.5 meV, which is four spacings of the lower half of the modes. The modes have Bose–Einstein statistics, and the structure is frozen at every temperature. Anharmonicity, the long free paths of sound waves, any electrons' heat and a film's interfaces are left out.", "known_error": "It usually reads low, and it failed its check on films. For about 55 bulk oxide glasses at room temperature, it gave a median 0.8 of the measured value, and 0.65 to 1.1 for eight in ten. About a quarter of those were measured as diffusivities, which we multiplied by our own heat capacities. For 19 oxide and nitride films the median was 0.8 too, but that range was 0.5 to 1.6, and it predicted the changes between one laboratory's films no better than assuming none. In–Zn and In–Ga–Zn oxides read 0.45 to 0.75, and no oxide of Hf or Zr could be checked. Other temperatures are nearly unchecked, and the cold values can be much lower still, as Si₃N₄'s was at 100 K.", "at_300_k_w_per_m_k": 0.837, "along_x_y_and_z_at_300_k_w_per_m_k": [0.831, 0.823, 0.856], "by_temperature_w_per_m_k": {"100 K": 0.356, "150 K": 0.53, "200 K": 0.662, "250 K": 0.761, "300 K": 0.837, "400 K": 0.939, "500 K": 1.0, "600 K": 1.04}}, "dielectric_response": {"method": "Perturbation theory in r²SCAN+rVV10 by our DFT code, on a shifted 2×2×2 mesh, with the ions' part from the harmonic modes at Γ. One soft mode can dominate that part in a cell.", "known_error": "These weren't themselves checked against measurements. In 356 oxide cells both constants were a median 2% above those of a method in VASP, whose static constant erred by about 25% against measured oxides. That one was 1.6 to 1.8 times too high for five of nine films with much La or Zr, and only 0.4 to 0.6 of the four highest measured constants, those of Nb₂O₅, SrTa₂O₆, LaLuO₃ and a bismuth borate.", "electronic_dielectric_constant": 3.52, "static_dielectric_constant": 10.5, "mean_born_charges_e": {"N": -2.32, "O": -2.01, "Si": 3.07, "Sr": 2.52}}, "run_times": ["r²SCAN+rVV10 relaxation, perturbation theory with a field and Allen–Feldman sums in our DFT code (100 atoms): 345 s on 16 vCPUs (AMD EPYC)."]}